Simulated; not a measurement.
{"formula": "ScFeRu2C", "space_group": "P4/mmm", "property": "orbital make-up of the electronic states", "method": {"name": "r²SCAN, with Löwdin's projections of the states", "program": "our DFT code", "known_error": "In our tests on 61 crystals, our DFT code and VASP agreed within 0.05 eV on a centre and 1 point on a share nine times in ten, but another choice of orbitals often changes a share by 10 to 60% of itself, and typically moves a centre by 0.1 eV, or by 0.3 for an early metal's d and 0.7 for a metal's p."}, "notes": ["Our DFT code projects the states on free atoms' orbitals, made orthogonal by Löwdin's method, and our own script averages over energy, so counts and shares are approximate.", "A shell's centre is the mean energy of the middle 80% of its filled states, over all its element's atoms, and its marks are the means around their 10% and 90% points. Its count includes its share of the bonds, so a formally empty shell has one too.", "Energies are from the Fermi level, and states are counted down to −12 eV, or −17 for Sc 3d and C 2p. A shell may have gaps between its marks, so its centre is a mean and needn't be a level. Weight in a distant band can pull a mark far out, and the centre too.", "Densities of states are of both spins, and are converged to about 5%, except beside narrow peaks and in dips. Those at the Fermi level are averaged over about 0.1 eV, so beside a steep edge they take in its tail.", "The rest of the states lies in shells that aren't named, such as most elements' outer s, or in no orbital, as between the atoms. Most metals' empty p shells aren't projected on, so their neighbours' counts and shares take in part of that weight.", "The d shell of Sc is wide enough to take in part of the neighbours' states, so its weight in the filled states and at the Fermi level can be too high.", "The remaining notes are on the crystal's structure and ground state.", "r²SCAN puts the magnetic metals Cr, Fe and Co too low in energy beside many of their compounds, so one that has been made can seem unstable, most of all where that element is among its competing phases.", "r²SCAN can give a metal moments that are too large, or that the real one lacks, and can choose the wrong order."], "structure": {"cell": {"a": 4.113, "c": 3.82}, "sites": [["Sc", "1a", 0, 0, 0], ["Fe", "1c", 0.5, 0.5, 0], ["Ru", "2e", 0, 0.5, 0.5], ["C", "1d", 0.5, 0.5, 0.5]], "relaxed_in": "r²SCAN", "starting_structure": "a calculated one from the Alexandria database"}, "values": {"filled_shells": {"Sc 3d": {"electrons_per_atom": 1.8, "centre_eV": -2.5, "lower_mark_eV": -4.7, "upper_mark_eV": -0.9}, "Fe 3d": {"electrons_per_atom": 6.5, "centre_eV": -3.15, "lower_mark_eV": -5.3, "upper_mark_eV": -1.0}, "Ru 4d": {"electrons_per_atom": 7.2, "centre_eV": -2.62, "lower_mark_eV": -5.4, "upper_mark_eV": -0.8}, "C 2p": {"electrons_per_atom": 3.3, "centre_eV": -5.61, "lower_mark_eV": -7.3, "upper_mark_eV": -2.5}}, "states_at_the_fermi_level_per_eV_per_atom": 0.39, "mean_states_per_eV_per_atom_in_ranges_from_the_fermi_level": {"−1.5 to 0 eV": 0.79, "−0.3 to 0 eV": 0.4, "0 to 0.3 eV": 0.34, "0 to 1.5 eV": 0.57}, "shares_at_the_fermi_level_percent": {"Ru 4d": 52, "Fe 3d": 33, "Sc 3d": 5, "C 2p": 3, "the rest": 7}, "states_at_the_fermi_level_per_eV_per_atom_of_its_element": {"Sc 3d": 0.088, "Fe 3d": 0.64, "Ru 4d": 0.51, "C 2p": 0.065}}, "ground_state": {"method": "r²SCAN", "program": "our DFT code", "energy_above_hull_meV_per_atom": 38, "magnetic_order": "antiferromagnetic"}, "notes_on_the_results": {"notes": ["Within 1.5 eV of the Fermi level the density of states, per eV and atom and averaged over about 0.1 eV, is highest (1.29) at −1.30 eV. Within 1.5 eV of the Fermi level it is lowest (0.30) at +0.15 eV."]}, "run_times": {"this_property": ["Our DFT code, r²SCAN single point with density of states (10 atoms, 324 k-points, 2,448-point k-mesh for the density of states, spin-polarised): 43 s on 16 vCPUs (AMD EPYC)."]}}